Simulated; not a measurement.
{"formula": "MgBeSn2P4", "space_group": "I-4", "property": "point defect", "of": {"defect": "Sn on Mg's site"}, "method": {"name": "HSE06 supercell at one k-point, with the atoms held where r²SCAN left them after a search in PBEsol, and corrected for its size", "program": "VASP 6.6.1, with our DFT code for the band gap and the permittivities, and pydefect 0.10.1 for the correction", "known_error": "This sort of defect wasn't checked systematically, but donors' levels deeper than 0.1 eV were 0.3 eV from measured ones on average, and anion vacancies' 0.5 eV."}, "notes": ["Charges from +2 to 0 were calculated, in a supercell of 48 atoms whose images lie 10.5 Å apart. There, at one mean-value k-point, away from Γ, VASP relaxed eight defect structures with PBEsol, and then, with r²SCAN, the best at each charge that the defect held. A relaxation stops, often at its first step in the second functional, once it is predicted to gain under 4 meV more in the first or 8 meV in the second, and that gain is counted. One that runs out of steps may have up to 50 meV left. The size correction (after Kumagai and Oba) uses a static permittivity of 11.4 to 11.7 by axis.", "Only the nearest neighbours are listed, so longer bonds may be left out.", "The remaining notes are on the crystal's structure and ground state.", "The gap in r²SCAN is typically 20 to 30% too narrow, by our tests."], "caution": "Some of these results are doubtful; see the notes after them.", "structure": {"cell": {"a": 5.613, "c": 11.34}, "sites": [["Mg", "2a", 0, 0, 0], ["Be", "2c", 0, 0.5, 0.25], ["Sn", "2b", 0, 0, 0.5], ["Sn", "2d", 0, 0.5, 0.75], ["P", "8g", 0.2251, 0.2739, 0.1346]], "relaxed_in": "r²SCAN", "starting_structure": "a calculated one from the Open Quantum Materials Database"}, "values": {"host_band_gap_eV": 1.88, "stable_charges": [2, 1, 0], "further_charges_may_be_stable": true, "transition_levels": [{"charges": "+2/+1", "above_valence_band_eV": null, "below_conduction_band_eV": null}, {"charges": "+1/0", "above_valence_band_eV": null, "below_conduction_band_eV": null}]}, "ground_state": {"method": "r²SCAN", "program": "our DFT code", "energy_above_hull_meV_per_atom": 30, "magnetic_order": "none"}, "notes_on_the_results": {"notes": ["VASP then ran HSE06 on three of the defect's structures and on the perfect cell, with the atoms held. Those are the states that were stable in r²SCAN or might become so, and the hybrid hasn't tested any other charge. The valence-band top is the perfect cell's highest level, moved by r²SCAN's step from its k-point to the true top, and the gap of 1.9 eV is HSE06's by our DFT code. These values leave out spin–orbit coupling, which narrows the ground state's gap by 0.02 eV.", "A carrier is widely spread in the hybrid. In so small a cell its exchange with itself and the size correction then make its level too deep, so that isn't settled.", "As the Fermi level rises through the gap, the defect's charge goes from +2 to +1, then 0. (+2/+1) isn't settled, and came out 1.46 eV above the valence-band top and 0.41 eV below the conduction-band bottom. (+1/0) isn't settled, and came out 1.67 eV above the valence-band top and 0.21 eV below the conduction-band bottom. No negative state was found to be stable in the gap.", "Counting from the valence-band top, the study from r²SCAN's energies, in the same gap, has (+2/+1) at 1.48 eV; (+1/0) at 1.68 eV.", "At a charge of +2, it has 4 P at 2.52 Å, where Mg had 4 P at 2.51 Å. At a charge of +1, with one unpaired electron and 33% of the atoms' spin on three Sn, it has 4 P at 2.54 Å, where Mg had 4 P at 2.51 Å. At a charge of 0, it has 4 P at 2.54 Å, where Mg had 4 P at 2.51 Å.", "At a charge of +1 and 0 a carrier has a wide orbital, which in so small a cell gains up to 0.12 eV too much by exchange with itself, so it may be bound that much less.", "No run was made at a negative charge, since the search stops where PBEsol shows no level of the defect's own for more electrons, so such a state isn't ruled out."]}, "run_times": {"this_property": ["Our DFT code, r²SCAN single point (8 atoms, 4×4×4 k-mesh): 4 s on 4 vCPUs (AMD EPYC).", "Our DFT code, HSE06 single point with band energies (8 atoms, 75 k-points, bands at 3 k-points): 85 s on 16 vCPUs (Intel Xeon).", "Our DFT code, r²SCAN single point with band energies (8 atoms, 5×5×5 k-mesh, bands at 4 k-points): 6 s on 4 vCPUs (Intel Xeon 6975P-C).", "Our DFT code, r²SCAN DFPT Γ-point phonons, permittivity and Born charges with their ground state (8 atoms, 75 k-points, further k-points of its own for the field's response): 62 s on 4 vCPUs (Intel Xeon Platinum 8488C).", "pydefect, finite-size charge corrections, 12 runs: 2 to 3 s each on 4 vCPUs, summing to 29 s.", "Its runs, timed or not, include those on the perfect crystal, and the semilocal search for the defect's structures."]}}